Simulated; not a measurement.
{"material": "amorphous SiO₂/largely crystalline HfO₂ with an oxide layer of 50% Ge and 50% Lu", "family": "dipole layers between amorphous silica and largely crystalline hafnia", "design": {"dopant": "Ge", "codopant": "Lu", "share": 50}, "added_cations_1e14_per_cm2": {"Ge": 3.63, "Lu": 3.63}, "method": "Learned potentials made this structure. NEP89 quenched the two films, and PET-MAD relaxed them, and then, with every mass set to 25 u, melted the middle of the stack at 5000 K, held it at 3200 K for 4.5 ps, cooled it to 1400 K in 9 ps and then to 100 K, and relaxed it. r²SCAN at 500 eV (PAW, Γ point, dipole correction) then relaxed it for up to 12 steps, towards 0.12 eV/Å. Atoms tagged 0 stayed where the potentials put them, and those tagged 2 moved as one body. The undoped stacks' and crystalline oxides' values were calculated beforehand in the DFT code, with the same PAW files. A threshold shift is the vacuum step of a blank, which is the same stack with a layer of HfO₂, less this stack's.", "check_against_measurements": "This method missed its check: for six elements, differences between mean shifts were 0.32 V off, where 0.25 was allowed and predicting no change gives 0.44. That supports a large change's direction, and not its size. The other quantities are unchecked. No measured shift was compared for Ge. No measured shift was compared for Lu.", "limits": "There is no silicon channel, gate metal or fixed charge, and the layer was put at the interface by hand. The potentials have no explicit long-range electrostatics. PET-MAD's energies favour large dipoles more than r²SCAN's do, so it probably exaggerates differences between layers. The slab's free faces can set its gap. The melt's height is fixed by an assumed volume for each oxide, which the added thickness mostly repeats.", "note": "This is one small glass. Its step scatters from glass to glass by 0.6 to 1.2 V, depending on the layer, so only the mean of many is a prediction. A state's shares are as the DFT code divides it among the atoms, and another division would give other shares.", "zero_of_the_shifts": "The blank only adds HfO₂ to HfO₂, which should shift nothing, yet its vacuum step lies 0.26 ± 0.05 V from that of the stack with no layer, for an unknown cause. So the zero of these shifts is unsure by about that much, and those from the blank were mostly more negative than the measured ones. This layer's mean shift is negative from the blank and positive from the stack with no layer, so the calculation doesn't show which way it moves a threshold.", "threshold_shift_of_all_cells_V": {"mean": -0.124, "standard_error": 0.075, "cells": 124, "mean_from_the_stack_with_no_layer": 0.142}, "r2SCAN": {"vacuum_step_hafnia_less_silica_eV": -0.843, "slab_gap_eV": 3.622, "highest_filled_state_shares": {"O": 0.88, "Si": 0.01, "Hf": 0.05, "Ge": 0.0, "Lu": 0.06}, "lowest_empty_state_shares": {"O": 0.54, "Si": 0.01, "Hf": 0.24, "Ge": 0.21, "Lu": 0.01}, "threshold_shift_V": -1.156, "largest_force_left_eV_per_angstrom": 0.061, "dopants": {"Ge": {"effective_coordination_number": 3.94, "oxygen_bond_angstrom": 1.76, "share_of_its_oxygens_on_Si": 0.07, "share_of_its_oxygens_on_Hf": 0.79}, "Lu": {"effective_coordination_number": 5.01, "oxygen_bond_angstrom": 2.17, "share_of_its_oxygens_on_Si": 0.57, "share_of_its_oxygens_on_Hf": 0.86}}, "Si_O_Si_bridges": 39, "oxygens_on_one_Si": 17, "O_O_bonds": 0}, "HSE06_on_that_structure": {"vacuum_step_hafnia_less_silica_eV": -0.959, "slab_gap_eV": 4.702}, "structure_from_the_learned_potentials": {"cell_angstrom": [10.5, 10.5, 29.0], "elements": "O O O O Si O O Si O O O Si O O Si O O Si O O O O O O O O O O Si O Si O Si O O Si O Si O O O O Si O Si O O Si O O Si Si Si O O Si O O O O O Si Si O Si Si O Si Si Si O O O O O O O O O O O Hf Hf O Hf Hf O O O O O O O O O O O O O Hf O Hf O Hf O O O Hf O O O O Hf O O O O O Hf O Hf O Hf Hf Hf Hf Hf Hf Hf Hf O O O Hf Hf O O Hf O O O Hf O Hf O Ge O O O O Lu O Lu Ge O O O Lu Ge Lu O O O O Ge O", "tags": "1011110101001111001100110100100110001000100101010101011100000001010010011121111122212121112221212222221212111222111122121121111121221222222211121111111111111111111111", "positions_angstrom": [[1.094, 1.885, 9.89], [8.316, 8.392, 5.387], [0.742, 5.312, 13.587], [6.187, 4.623, 11.449], [6.245, 4.552, 13.086], [4.747, 3.873, 13.394], [6.318, 6.711, 5.208], [8.51, 0.176, 13.647], [1.421, 1.264, 5.462], [5.919, 0.41, 10.534], [6.534, 1.057, 5.887], [5.37, 5.598, 5.9], [1.851, 7.857, 11.071], [4.412, 5.265, 9.566], [7.877, 7.302, 10.7], [1.754, 4.193, 11.165], [9.181, 1.003, 5.528], [1.27, 0.757, 8.759], [5.239, 9.14, 12.48], [10.425, 2.728, 12.235], [0.269, 9.429, 5.663], [5.67, 9.144, 5.695], [4.034, 6.08, 11.972], [3.104, 7.514, 8.761], [2.613, 5.385, 7.503], [2.4, 8.475, 14.152], [7.86, 4.992, 8.065], [8.038, 2.604, 7.245], [5.223, 5.782, 10.868], [3.978, 0.631, 5.663], [2.709, 4.539, 6.119], [8.875, 6.221, 9.967], [2.407, 8.571, 9.789], [3.137, 3.019, 6.416], [5.168, 0.045, 7.96], [8.206, 8.943, 8.287], [1.33, 9.709, 9.294], [0.126, 0.5, 6.046], [1.202, 4.577, 5.527], [2.591, 0.856, 7.832], [2.624, 2.73, 13.53], [9.595, 8.329, 7.709], [6.825, 8.054, 5.97], [6.256, 6.993, 10.5], [2.78, 1.459, 6.331], [3.715, 9.574, 10.065], [8.992, 4.563, 5.725], [0.09, 6.344, 14.679], [10.44, 6.802, 5.734], [9.036, 1.528, 14.34], [10.389, 5.257, 6.207], [4.204, 2.345, 13.716], [3.793, 6.082, 8.344], [7.408, 3.635, 13.569], [9.781, 3.787, 9.905], [5.749, 0.105, 12.22], [3.939, 5.173, 5.231], [8.042, 10.459, 7.722], [7.034, 8.044, 7.599], [0.086, 0.824, 7.658], [4.993, 6.322, 7.301], [9.786, 8.22, 6.093], [7.77, 4.099, 6.715], [8.087, 8.74, 9.877], [9.235, 4.966, 8.934], [4.935, 10.318, 9.489], [6.305, 4.276, 6.056], [5.329, 0.082, 6.338], [0.548, 3.192, 10.778], [7.97, 1.132, 6.61], [10.423, 5.112, 7.842], [5.644, 8.154, 15.086], [1.744, 5.436, 18.347], [4.658, 10.458, 19.977], [5.79, 7.045, 23.738], [7.234, 0.416, 19.728], [9.637, 3.582, 20.22], [9.184, 4.712, 17.716], [9.274, 0.882, 17.413], [0.515, 2.458, 18.444], [8.552, 1.794, 21.975], [1.832, 8.79, 23.364], [4.419, 0.042, 22.264], [2.245, 0.177, 17.126], [9.666, 3.544, 22.264], [0.046, 5.081, 19.207], [5.831, 5.288, 21.782], [8.227, 8.632, 18.955], [0.628, 10.493, 15.184], [10.04, 6.872, 20.027], [8.232, 7.04, 23.79], [2.98, 0.041, 23.788], [3.304, 5.292, 21.976], [6.28, 6.071, 13.696], [0.539, 7.043, 23.736], [7.576, 7.424, 16.457], [5.79, 3.541, 23.739], [0.582, 8.79, 21.779], [2.98, 3.541, 23.792], [1.832, 5.291, 23.364], [8.231, 0.041, 23.788], [7.084, 8.79, 23.365], [3.035, 8.097, 16.978], [1.833, 1.789, 23.364], [0.024, 8.746, 17.465], [0.581, 5.292, 21.778], [4.858, 6.986, 20.124], [0.095, 8.736, 19.517], [6.449, 3.795, 16.634], [3.303, 1.793, 21.975], [8.554, 8.791, 21.975], [8.552, 5.292, 21.974], [1.441, 8.747, 15.877], [3.5, 3.888, 16.776], [4.873, 3.729, 20.031], [10.292, 7.908, 14.323], [8.231, 3.543, 23.791], [5.83, 1.783, 21.782], [9.34, 1.764, 19.304], [0.58, 1.782, 21.78], [0.722, 1.279, 13.536], [4.889, 1.636, 17.865], [7.083, 1.79, 23.366], [6.527, 9.073, 19.76], [3.434, 9.639, 18.291], [2.93, 5.818, 16.719], [2.639, 4.755, 12.958], [5.764, 1.764, 19.636], [4.418, 3.542, 22.268], [0.635, 1.47, 16.733], [2.98, 7.041, 23.789], [5.831, 8.789, 21.781], [9.906, 0.027, 20.14], [9.669, 0.042, 22.263], [7.083, 5.291, 23.366], [3.303, 8.791, 21.974], [0.54, 3.543, 23.734], [4.418, 7.043, 22.265], [5.79, 0.042, 23.737], [0.539, 0.042, 23.736], [3.231, 5.814, 14.615], [7.737, 7.406, 14.272], [7.455, 2.762, 18.927], [9.669, 7.042, 22.262], [7.213, 0.447, 12.737], [4.886, 2.894, 16.637], [8.128, 9.468, 14.714], [2.045, 9.011, 19.432], [9.042, 5.779, 14.748], [5.547, 8.899, 17.946], [9.398, 3.641, 14.019], [1.895, 0.178, 12.544], [8.604, 9.345, 16.943], [5.511, 5.388, 19.956], [4.884, 6.214, 17.219], [0.569, 2.739, 15.247], [4.722, 1.281, 12.648], [4.251, 7.621, 13.59], [5.816, 7.573, 16.72], [0.898, 8.871, 12.622], [4.729, 1.926, 15.179], [1.036, 6.55, 15.981], [8.218, 7.514, 12.266], [9.8, 10.32, 12.719], [7.535, 4.25, 17.944], [6.941, 5.532, 19.004]]}, "structure_after_r2SCAN": {"cell_angstrom": [10.5, 10.5, 29.0], "elements": "O O O O Si O O Si O O O Si O O Si O O Si O O O O O O O O O O Si O Si O Si O O Si O Si O O O O Si O Si O O Si O O Si Si Si O O Si O O O O O Si Si O Si Si O Si Si Si O O O O O O O O O O O Hf Hf O Hf Hf O O O O O O O O O O O O O Hf O Hf O Hf O O O Hf O O O O Hf O O O O O Hf O Hf O Hf Hf Hf Hf Hf Hf Hf Hf O O O Hf Hf O O Hf O O O Hf O Hf O Ge O O O O Lu O Lu Ge O O O Lu Ge Lu O O O O Ge O", "tags": "1011110101001111001100110100100110001000100101010101011100000001010010011121111122212121112221212222221212111222111122121121111121221222222211121111111111111111111111", "positions_angstrom": [[1.108, 1.88, 9.875], [8.316, 8.392, 5.387], [0.913, 5.091, 13.588], [6.292, 4.486, 11.279], [6.428, 4.342, 12.908], [4.939, 3.66, 13.249], [6.318, 6.711, 5.208], [8.63, -0.022, 13.62], [1.421, 1.264, 5.462], [6.077, 0.158, 10.477], [6.534, 1.057, 5.887], [5.37, 5.598, 5.9], [1.842, 7.741, 10.952], [4.432, 5.222, 9.521], [7.919, 7.282, 10.674], [1.814, 4.132, 11.134], [9.181, 1.003, 5.528], [1.27, 0.757, 8.759], [5.373, 8.936, 12.441], [10.523, 2.601, 12.211], [0.269, 9.429, 5.663], [5.67, 9.144, 5.695], [4.152, 5.925, 11.934], [3.155, 7.541, 8.704], [2.613, 5.385, 7.503], [2.552, 8.198, 14.035], [7.86, 4.992, 8.065], [8.038, 2.604, 7.245], [5.313, 5.674, 10.798], [3.978, 0.631, 5.663], [2.709, 4.539, 6.119], [8.924, 6.224, 9.941], [2.413, 8.56, 9.743], [3.137, 3.019, 6.416], [5.168, 0.045, 7.96], [8.206, 8.943, 8.287], [1.339, 9.703, 9.273], [0.126, 0.5, 6.046], [1.202, 4.577, 5.527], [2.591, 0.856, 7.832], [2.8, 2.529, 13.42], [9.595, 8.329, 7.709], [6.825, 8.054, 5.97], [6.312, 6.92, 10.472], [2.78, 1.459, 6.331], [3.722, 9.553, 10.065], [8.992, 4.563, 5.725], [0.26, 6.11, 14.683], [10.44, 6.802, 5.734], [9.162, 1.311, 14.344], [10.389, 5.257, 6.207], [4.382, 2.143, 13.579], [3.793, 6.082, 8.344], [7.611, 3.414, 13.316], [9.802, 3.794, 9.92], [5.889, -0.107, 12.156], [3.939, 5.173, 5.231], [8.042, 10.459, 7.722], [7.034, 8.044, 7.599], [0.086, 0.824, 7.658], [4.993, 6.322, 7.301], [9.786, 8.22, 6.093], [7.77, 4.099, 6.715], [8.106, 8.722, 9.873], [9.235, 4.966, 8.934], [4.978, 10.219, 9.475], [6.305, 4.276, 6.056], [5.329, 0.082, 6.338], [0.574, 3.169, 10.766], [7.97, 1.132, 6.61], [10.423, 5.112, 7.842], [5.895, 7.863, 15.032], [2.05, 5.129, 18.251], [4.969, 10.164, 19.849], [6.138, 6.729, 23.598], [7.552, 0.113, 19.595], [9.926, 3.282, 20.086], [9.502, 4.38, 17.549], [9.556, 0.605, 17.316], [0.828, 2.136, 18.356], [8.901, 1.477, 21.836], [2.181, 8.474, 23.225], [4.767, -0.274, 22.125], [2.534, -0.132, 16.97], [10.015, 3.228, 22.125], [0.343, 4.763, 19.073], [6.179, 4.972, 21.642], [8.528, 8.315, 18.86], [0.862, 10.24, 15.056], [10.368, 6.556, 19.892], [8.58, 6.724, 23.651], [3.329, -0.275, 23.649], [3.652, 4.976, 21.837], [6.489, 5.834, 13.572], [0.888, 6.727, 23.597], [7.84, 7.139, 16.401], [6.138, 3.225, 23.6], [0.931, 8.474, 21.64], [3.329, 3.225, 23.653], [2.18, 4.975, 23.225], [8.58, -0.275, 23.649], [7.433, 8.474, 23.226], [3.355, 7.821, 16.837], [2.181, 1.473, 23.225], [0.303, 8.511, 17.36], [0.929, 4.976, 21.638], [5.218, 6.682, 19.994], [0.414, 8.428, 19.396], [6.757, 3.497, 16.467], [3.652, 1.476, 21.836], [8.903, 8.474, 21.836], [8.9, 4.976, 21.835], [1.721, 8.522, 15.813], [3.798, 3.616, 16.65], [5.207, 3.417, 19.891], [10.391, 7.654, 14.307], [8.58, 3.227, 23.652], [6.179, 1.467, 21.643], [9.636, 1.449, 19.198], [0.928, 1.466, 21.641], [0.862, 1.084, 13.434], [5.21, 1.334, 17.701], [7.432, 1.473, 23.227], [6.837, 8.767, 19.641], [3.749, 9.372, 18.156], [3.204, 5.546, 16.632], [2.784, 4.555, 12.908], [6.073, 1.454, 19.487], [4.766, 3.226, 22.129], [0.906, 1.188, 16.628], [3.329, 6.725, 23.65], [6.18, 8.473, 21.642], [10.233, -0.289, 20.008], [10.017, -0.274, 22.124], [7.432, 4.975, 23.227], [3.652, 8.475, 21.835], [0.889, 3.227, 23.594], [4.767, 6.727, 22.126], [6.139, -0.274, 23.598], [0.888, -0.274, 23.597], [3.443, 5.571, 14.559], [7.933, 7.168, 14.218], [7.757, 2.448, 18.77], [10.017, 6.726, 22.123], [7.322, 0.263, 12.731], [5.177, 2.613, 16.491], [8.283, 9.253, 14.668], [2.365, 8.709, 19.274], [9.214, 5.523, 14.731], [5.839, 8.62, 17.842], [9.528, 3.419, 14.03], [2.004, -0.032, 12.438], [8.865, 9.085, 16.853], [5.848, 5.076, 19.81], [5.166, 5.903, 17.163], [0.787, 2.478, 15.172], [4.835, 1.078, 12.485], [4.447, 7.396, 13.566], [6.089, 7.267, 16.663], [0.99, 8.661, 12.601], [4.964, 1.686, 15.011], [1.262, 6.326, 15.939], [8.315, 7.45, 12.225], [9.909, 10.146, 12.666], [7.847, 3.931, 17.788], [7.291, 5.202, 18.877]]}, "run_times": ["melt and quench of 2 cells with the learned potential PET-MAD, 64 runs (166 atoms): 2,081 to 5,269 s each on 4 vCPUs (AMD EPYC, Intel Xeon).", "r²SCAN relaxation, 128 runs (166 atoms): 111 to 739 s each on 16 vCPUs (AMD EPYC, Intel Xeon).", "HSE06 single point, 4 runs (166 atoms): 415 to 2,049 s each on 16 vCPUs (AMD EPYC, Intel Xeon)."]}